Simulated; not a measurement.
{"formula": "La2O3", "space_group": "Ia-3", "property": "a dopant's or impurity's charge states, levels and formation energy", "of": {"defect": "interstitial Cu"}, "series": ["Guests between the atoms in La2O3 (Ia-3)", "Cu between the atoms in different crystals"], "results": {"r²SCAN": {"method": {"name": "r²SCAN supercell at one k-point, searched from several starting structures in PBEsol, corrected for its size, and set against HSE06's band edges, with the energies of the states that are stable or nearly so from a larger supercell of 160 atoms", "program": "VASP 6.6.1 for the supercells and the alignment of the band edges, and our DFT code for the host's permittivities, gap in HSE06 and competing phases, with our own scripts for the search, the relaxations and the size correction", "known_error": "As it's run here, against 10 measured levels of interstitials (all in Si or Ge), this method was 0.08 eV off on average, or 7% of the gap (18% at worst), where guessing mid-gap is 27% off. Any that it didn't find in the gap (2) count as at its edge. That passed our mark. The tests of the method as it's run here weren't blind: the calculation, and our rules for which values count, were refined after results on those cases had been seen, though nothing was fitted to them. Formation energies were checked only for 8 interstitial 3d metals in Si, and were 0.43 eV (16%) from measured ones on average, and mostly too low.", "formation_energies": "They are VASP's, all lowered by 0.01 eV, which is our DFT code's difference from it on single points at a charge of +1, each with its own elements. That is because VASP's PAW files here are lighter. At a charge of +3 the shifted energy still lies about 0.12 eV above our DFT code's."}, "values": {"host_band_gap_in_HSE06_eV": 4.92, "stable_charges": [3, 2, 1, -1], "further_charges_may_be_stable": true, "transition_levels": [{"charges": "+3/+2", "above_valence_band_eV": 0.64, "below_conduction_band_eV": 4.28}, {"charges": "+2/+1", "above_valence_band_eV": 1.11, "below_conduction_band_eV": 3.81}, {"charges": "+1/-1", "above_valence_band_eV": 4.18, "below_conduction_band_eV": 0.75}], "formation_energy_with_fermi_level_at_valence_band_top_eV": {"+3": -2.84, "+2": -2.2, "+1": -1.08, "0": 3.22, "-1": 7.27}, "formation_energy_with_fermi_level_in_mid_gap_eV": 1.38, "growth_for_these_energies": {"favours_the_defect": "most", "chemical_potentials_from_elements_at_0_K_eV": {"Cu": 0.0}, "in_equilibrium_with": ["elemental Cu"]}, "unpaired_electrons": {"+3": 0, "+2": 1, "+1": 0, "-1": 0}, "capture_of_a_carrier": {"charge_before": 2, "captures": "electron", "zero_phonon_line_eV": 3.81, "relaxation_energy_eV": 0.98, "mean_phonon_energy_meV": 54, "huang_rhys_factor": 18.1, "classical_barrier_to_nonradiative_capture_eV": 2.05, "emission_peak_if_radiative_eV": 2.83, "emission_width_at_300_K_eV": 0.61}}, "bader_charges": {"method": "Bader's partition of r²SCAN's density in our DFT code, on VASP's structures and spins, in units of e. They are usually much smaller than formal charges.", "by_the_cell's_charge": {"+3": {"guest": 1.16, "nearest_neighbours": [{"element": "O", "count": 4, "mean_charge": -1.21, "in_the_perfect_crystal": -1.4}]}, "+2": {"guest": 0.91, "nearest_neighbours": [{"element": "O", "count": 3, "mean_charge": -1.29, "in_the_perfect_crystal": -1.4}]}, "+1": {"guest": 0.56, "nearest_neighbours": [{"element": "O", "count": 3, "mean_charge": -1.34, "in_the_perfect_crystal": -1.4}]}, "−1": {"guest": -0.38, "nearest_neighbours": [{"element": "La", "count": 6, "mean_charge": 2.04, "in_the_perfect_crystal": 2.1}, {"element": "O", "count": 6, "mean_charge": -1.38, "in_the_perfect_crystal": -1.4}]}, "−2": {"guest": -0.7, "nearest_neighbours": [{"element": "La", "count": 6, "mean_charge": 2.0, "in_the_perfect_crystal": 2.1}, {"element": "O", "count": 6, "mean_charge": -1.38, "in_the_perfect_crystal": -1.4}]}}}, "second_code": {"method": "Our DFT code repeated the stable states in r²SCAN as single points on VASP's structures and spins, with its own PAW files and its own energies of the elements. It then searched each for a lower electronic state, with the spin free and the atoms held. The structures, the band edges, any change in a larger supercell and any hydrogen-like estimate are taken from the first calculation, so those aren't checked.", "levels_above_valence_band": {"(+3/+2)": {"VASP_eV": 0.64, "dft_eV": 0.71, "difference_as_percent_of_the_gap": 1.3}, "(+2/+1)": {"VASP_eV": 1.11, "dft_eV": 1.17, "difference_as_percent_of_the_gap": 1.0}, "(+1/−1)": {"VASP_eV": 4.18, "dft_eV": 4.19, "difference_as_percent_of_the_gap": 0.3}}, "formation_energy_from_the_elements_in_mid_gap": {"VASP_eV": 1.39, "dft_eV": 1.38, "difference_as_percent": -0.4}, "search_by_charge": {"+3": "It found no state more than 0.05 eV lower.", "+2": "It found no state more than 0.05 eV lower.", "+1": "It found no state more than 0.05 eV lower.", "−1": "It found no state more than 0.05 eV lower.", "−2": "It found no state more than 0.05 eV lower."}}, "g0w0": {"method": "Our DFT code ran G₀W₀ from r²SCAN, without spin–orbit coupling, on the host's own cell, with a k-mesh of 2×2×2, and on the defect's closed shells, with the supercell's 80 sites and one k-point. A closed shell's quasiparticle gives the level with the atoms held, and our own code corrects that for the cell's size, taking its charge as a point. VASP's energy of the relaxation that follows is added where an electron leaves, and subtracted where one arrives. A level that takes several electrons at once is the mean of its steps. These levels weren't converged in the cell's size or checked against measurements, and a d or f level can depend strongly on the functional from which G₀W₀ starts.", "host's_gap_eV": 5.26, "levels": {"(+3/+2)": {"r²SCAN's_level_as_percent_of_HSE06's_gap": 13, "G₀W₀'s_level_above_its_valence_band_eV": 0.67, "as_percent_of_its_gap": 13, "steps": [{"from_charge": 3, "to_charge": 2, "G₀W₀'s_level_with_the_atoms_held_eV": 2.07, "r²SCAN's_relaxation_energy_eV": 1.34, "change_in_a_larger_supercell_eV": -0.06}]}, "(+2/+1)": {"r²SCAN's_level_as_percent_of_HSE06's_gap": 23, "G₀W₀'s_level_above_its_valence_band_eV": 1.25, "as_percent_of_its_gap": 24, "steps": [{"from_charge": 1, "to_charge": 2, "G₀W₀'s_level_with_the_atoms_held_eV": 0.5, "r²SCAN's_relaxation_energy_eV": 0.76, "change_in_a_larger_supercell_eV": -0.01}]}}}}, "HSE06": {"method": {"name": "HSE06 supercell at one k-point, with the atoms relaxed from where r²SCAN left them after a search in PBEsol, and also from where the other hybrid did, and corrected for its size, with r²SCAN's changes of energy in a larger supercell of 160 atoms", "program": "Our DFT code, after the semilocal runs in VASP 6.6.1, with our own scripts for the search, the relaxations and the size correction", "known_error": "As it's run here, against 9 measured levels of interstitials (all in Si or Ge), this method was 0.13 eV off on average, or 12% of the gap (28% at worst), where guessing mid-gap is 26% off. Any that it didn't find in the gap (2) count as at its edge. That missed our pass mark, since it lacked over a fifth of the levels. It gave no value for 1 more. The tests of the method as it's run here weren't blind: the calculation, and our rules for which values count, were refined after results on those cases had been seen, though nothing was fitted to them."}, "values": {"host_band_gap_eV": 4.94, "stable_charges": [3, 2, 1, -1], "further_charges_may_be_stable": true, "transition_levels": [{"charges": "+3/+2", "above_valence_band_eV": 0.49, "below_conduction_band_eV": 4.45}, {"charges": "+2/+1", "above_valence_band_eV": 1.17, "below_conduction_band_eV": 3.78}, {"charges": "+1/-1", "above_valence_band_eV": 4.3, "below_conduction_band_eV": 0.64}], "capture_of_a_carrier": {"charge_before": 2, "captures": "electron", "zero_phonon_line_eV": 3.78, "relaxation_energy_eV": 1.18, "mean_phonon_energy_meV": 56, "huang_rhys_factor": 20.9, "classical_barrier_to_nonradiative_capture_eV": 1.43, "emission_peak_if_radiative_eV": 2.6, "emission_width_at_300_K_eV": 0.68}}}, "DD-RSH-CAM": {"method": {"name": "DD-RSH-CAM supercell at one k-point, with the atoms relaxed from where r²SCAN left them after a search in PBEsol, and corrected for its size, with r²SCAN's changes of energy in a larger supercell of 160 atoms", "program": "Our DFT code, after the semilocal runs in VASP 6.6.1, with our own scripts for the search, the relaxations and the size correction", "known_error": "As it's run here, against 9 measured levels of interstitials (all in Si or Ge), this method was 0.23 eV off on average, or 20% of the gap (54% at worst), and mostly too high, where guessing mid-gap is 26% off. Any that it didn't find in the gap (2) count as at its edge. That missed our pass mark, since it lacked over a fifth of the levels. It gave no value for 1 more. The tests of the method as it's run here weren't blind: the calculation, and our rules for which values count, were refined after results on those cases had been seen, though nothing was fitted to them."}, "values": {"stable_charges": null, "transition_levels": null}}}, "agreement": "The functionals r²SCAN and HSE06 agree that this defect can turn positive (a donor level) or negative (an acceptor level), and that it is stable at a charge of +3, +2, +1 and −1. A level counts here however deep it is, and needn't dope the crystal. Further charges may be stable in each. The defect has no settled list of charges in DD-RSH-CAM. Of the levels that can be compared, (+3/+2) differs most: r²SCAN and HSE06 put it 13% and 10% of the way up their gaps, and differ by 3% of the gap. Levels that aren't settled in DD-RSH-CAM are left out of this comparison, and may differ more. These results aren't independent: the hybrids start from r²SCAN's structures and spins, or from each other's, and try no other charge, and r²SCAN takes HSE06's band edges.", "formation_energy_from_the_elements_in_mid_gap": {"about": "The guest comes from its element at 0 K, and any atom that it replaces returns to its own, so no compound limits their chemical potentials. The Fermi level is in the middle of HSE06's gap, and each method has its own lowest charge there. The elements have r²SCAN's structures and magnetic orders in each method, but for weak moments and moves worth under 0.05 eV, and any change that r²SCAN found in a larger supercell is added in each. Unless it's noted otherwise, the r²SCAN and rev-vdW-DF2 values are VASP's, shifted by our DFT code's difference from it on single points in r²SCAN. The HSE06 value comes from the same code and supercells as its levels, with no dispersion forces. The rev-vdW-DF2 value comes from single points in VASP on r²SCAN's structures and spins, at each charge within 0.5 eV of the lowest in r²SCAN. HSE06's and rev-vdW-DF2's formation energies haven't been checked against measurements.", "r²SCAN": {"program": "VASP, shifted towards our DFT code", "charge": 1, "energy_eV": 1.38}, "HSE06": {"program": "our DFT code", "charge": 1, "energy_eV": 1.26, "by_charge_with_fermi_level_at_valence_band_top_eV": {"+3": -2.87, "+2": -2.38, "+1": -1.21, "−1": 7.39}}, "rev-vdW-DF2": {"program": "VASP, shifted towards our DFT code", "charge": 1, "energy_eV": 1.46}, "agreement": {"on_the_sign": "they agree", "spread_eV": 0.2, "spread_as_percent_of_the_mean_size": 15}}, "explaining_quantities": {"about": "These are for the first supercell, and the charges that came out stable, except those whose energy is only an estimate. Each functional relaxes from the last one's structure, and stops once it's predicted to gain under 8 meV more (16 in r²SCAN, after its first step), so distances may be a few hundredths of an Å off its own minimum, or still the last one's. One k-point can split bonds that should be equal, by as much as 6% for a soft centre in a narrow gap, and so a splitting of that size doesn't show a real distortion. A guest's move off its site may be false too. Orbitals are Kohn–Sham ones at the supercell's one k-point, which misses the band edges, and count from that functional's own valence-band top with no correction for the cell's charge, so they aren't transition levels. The nearest atoms needn't all be bonded.", "host_band_edges_on_r²SCAN's_structure_with_the_mean_potentials_aligned": {"r²SCAN": {"valence_band_top_eV": 0.0, "conduction_band_bottom_eV": 3.9}, "HSE06": {"valence_band_top_eV": -0.68, "conduction_band_bottom_eV": 4.25}}, "host_static_permittivity_in_r²SCAN_principal_values": [17.3, 17.3, 17.3], "r²SCAN": {"moments_and_shares": "within VASP's atomic spheres", "by_charge": {"+3": {"nearest_atoms_Å": {"O": [1.9, 1.9, 1.9, 1.9]}, "largest_move_of_a_host_atom_Å": 0.66, "the_cell's_moment_μB": 0, "highest_filled_orbital": {"eV": -0.04, "percent_on_the_guest": 10}, "lowest_empty_orbital": {"eV": 1.03, "percent_on_the_guest": 45}}, "+2": {"nearest_atoms_Å": {"O": [1.87, 1.88, 1.9], "La": [2.89]}, "largest_move_of_a_host_atom_Å": 0.38, "the_cell's_moment_μB": 1, "moment_on_the_guest_μB": 0.51, "highest_filled_orbital": {"eV": -0.1, "percent_on_the_guest": 25}, "lowest_empty_orbital": {"eV": 0.69, "percent_on_the_guest": 58}}, "+1": {"nearest_atoms_Å": {"O": [1.94, 1.94, 2.03], "La": [2.82]}, "largest_move_of_a_host_atom_Å": 0.31, "the_cell's_moment_μB": 0, "highest_filled_orbital": {"eV": 0.77, "percent_on_the_guest": 70}, "lowest_empty_orbital": {"eV": 4.08, "percent_on_the_guest": 4}}, "-1": {"no_atom_moved_in_this_functional": true, "nearest_atoms_Å": {"O": [2.68, 2.69, 2.69, 2.71, 2.71, 2.72], "La": [2.86, 2.86, 2.86, 2.87, 2.88, 2.88]}, "largest_move_of_a_host_atom_Å": 0.21, "the_cell's_moment_μB": 0, "highest_filled_orbital": {"eV": 2.35, "percent_on_the_guest": 36}, "lowest_empty_orbital": {"eV": 3.95, "percent_on_the_guest": 14}}, "-2": {"is_settled": false, "nearest_atoms_Å": {"O": [2.74, 2.74, 2.74, 2.75, 2.75, 2.75], "La": [2.83, 2.83, 2.83, 2.83, 2.83, 2.84]}, "largest_move_of_a_host_atom_Å": 0.28, "the_cell's_moment_μB": 1, "moment_on_the_guest_μB": 0.03, "highest_filled_orbital": {"eV": 3.4, "percent_on_the_guest": 15}, "lowest_empty_orbital": {"eV": 4.19, "percent_on_the_guest": 4}}}}, "HSE06": {"moments_and_shares": "Hirshfeld's and Voronoi's, in our DFT code", "by_charge": {"+3": {"nearest_atoms_Å": {"O": [1.87, 1.87, 1.87, 1.87]}, "largest_move_of_a_host_atom_Å": 0.68, "the_cell's_moment_μB": 0, "highest_filled_orbital": {"eV": -0.05, "percent_on_the_guest": 4}, "lowest_empty_orbital": {"eV": 2.49, "percent_on_the_guest": 40}}, "+2": {"nearest_atoms_Å": {"O": [1.85, 1.87, 1.9], "La": [2.88]}, "largest_move_of_a_host_atom_Å": 0.39, "the_cell's_moment_μB": 1, "moment_on_the_guest_μB": 0.65, "highest_filled_orbital": {"eV": -0.12, "percent_on_the_guest": 0}, "lowest_empty_orbital": {"eV": 2.35, "percent_on_the_guest": 60}}, "+1": {"nearest_atoms_Å": {"O": [1.95, 1.96, 2.04], "La": [2.8]}, "largest_move_of_a_host_atom_Å": 0.3, "the_cell's_moment_μB": 0, "highest_filled_orbital": {"eV": 0.49, "percent_on_the_guest": 52}, "lowest_empty_orbital": {"eV": 5.15, "percent_on_the_guest": 3}}, "-1": {"nearest_atoms_Å": {"O": [2.69, 2.7, 2.7, 2.72, 2.72, 2.73], "La": [2.87, 2.87, 2.87, 2.88, 2.88, 2.89]}, "largest_move_of_a_host_atom_Å": 0.22, "the_cell's_moment_μB": 0, "highest_filled_orbital": {"eV": 2.87, "percent_on_the_guest": 40}, "lowest_empty_orbital": {"eV": 4.94, "percent_on_the_guest": 22}}, "-2": {"is_settled": false, "nearest_atoms_Å": {"O": [2.74, 2.74, 2.74, 2.74, 2.74, 2.75], "La": [2.85, 2.85, 2.85, 2.85, 2.85, 2.85]}, "largest_move_of_a_host_atom_Å": 0.28, "the_cell's_moment_μB": 1, "moment_on_the_guest_μB": 0.11, "highest_filled_orbital": {"eV": 4.06, "percent_on_the_guest": 23}, "lowest_empty_orbital": {"eV": 5.2, "percent_on_the_guest": 6}}}}}, "structure": {"host": {"relaxed_in": "r²SCAN", "relaxed_by": "our DFT code", "cell": {"a": 11.379}, "sites": [["La", "8a", 0, 0, 0], ["La", "24d", 0.2789, 0, 0.25], ["O", "48e", 0.102, 0.1393, 0.6285]], "starting_structure": "a calculated one from the Materials Project"}, "defect_in_r²SCAN": {"supercell_vectors_Å": [[0.0, 0.0, -11.379], [0.0, 11.379, 0.0], [11.379, 0.0, 0.0]], "the_16_nearest_atoms_from_the_guest_by_charge_Å": {"+3": [["O", -1.18, 1.25, 0.81], ["O", -1.29, -0.83, -1.12], ["O", 1.18, -1.25, -0.81], ["O", 1.29, 0.83, 1.13], ["O", 1.29, 1.51, -1.75], ["O", -1.29, -1.51, 1.76], ["La", 0.35, 2.99, -0.11], ["La", -0.34, -2.99, 0.12], ["La", 0.1, -0.18, -3.01], ["La", -0.1, 0.18, 3.01], ["La", 3.07, 0.09, -0.31], ["La", -3.07, -0.09, 0.32], ["O", -4.04, 1.21, -1.4], ["O", 4.05, -1.21, 1.41], ["O", -1.39, 4.04, -1.25], ["O", 1.4, -4.05, 1.25]], "+2": [["O", 1.01, -1.36, -0.79], ["O", 0.99, 0.74, 1.41], ["O", -1.28, 1.06, -0.93], ["La", -0.51, -0.44, -2.81], ["La", -0.46, 2.77, 0.71], ["O", -1.54, -1.85, 1.71], ["O", -1.99, -1.79, -1.34], ["La", 2.98, -0.32, 0.34], ["La", -2.99, -0.34, 0.37], ["O", -2.01, 1.2, 2.0], ["La", -0.46, -3.23, 0.04], ["La", -0.47, -0.29, 3.26], ["O", 1.13, 1.09, -3.71], ["O", 0.72, 3.85, -1.04], ["O", 3.76, 1.16, -1.37], ["La", 2.4, 2.83, -2.49]], "+1": [["O", 0.93, -1.43, -0.92], ["O", 0.93, 0.82, 1.5], ["O", -1.42, 1.08, -0.97], ["La", -0.57, -0.44, -2.72], ["La", -0.53, 2.68, 0.7], ["La", 2.83, -0.34, 0.33], ["O", -1.64, -1.89, 1.7], ["La", -3.04, -0.35, 0.35], ["O", -2.11, -1.83, -1.37], ["O", -2.11, 1.17, 2.02], ["La", -0.52, -3.22, 0.0], ["La", -0.54, -0.3, 3.21], ["O", 1.07, 1.09, -3.71], ["O", 0.65, 3.82, -1.05], ["O", 3.66, 1.13, -1.37], ["La", 2.32, 2.81, -2.5]], "-1": [["O", 1.39, -1.84, -1.37], ["O", -1.86, -1.37, -1.38], ["O", 1.38, 1.4, -1.84], ["O", -1.39, -1.38, 1.87], ["O", 1.85, 1.4, 1.41], ["O", -1.4, 1.87, 1.4], ["La", -0.01, -0.35, -2.84], ["La", -0.36, -2.84, 0.02], ["La", 2.84, 0.0, -0.34], ["La", -2.85, 0.02, 0.37], ["La", 0.35, 2.85, 0.01], ["La", 0.0, 0.37, 2.86], ["O", -1.27, 1.37, -3.98], ["O", 1.35, -3.98, 1.28], ["O", 3.99, -1.25, 1.38], ["O", -4.0, 1.27, -1.35]], "-2, not settled": [["O", 1.37, -1.89, -1.43], ["O", -1.9, -1.43, -1.37], ["O", 1.43, 1.37, -1.89], ["O", -1.43, -1.37, 1.9], ["O", 1.9, 1.44, 1.37], ["O", -1.37, 1.9, 1.43], ["La", -0.04, -0.33, -2.81], ["La", 2.81, -0.03, -0.33], ["La", -0.34, -2.81, 0.04], ["La", 0.34, 2.81, -0.03], ["La", -2.81, 0.04, 0.34], ["La", 0.03, 0.34, 2.82], ["O", 4.02, -1.26, 1.36], ["O", -1.26, 1.36, -4.02], ["O", -4.03, 1.26, -1.35], ["O", -1.36, 4.03, -1.25]]}}}, "notes": {"on all the methods": ["Charges from +3 to −3 were calculated, in a supercell of 80 atoms whose images lie 11.4 Å apart. There, at one mean-value k-point, away from Γ, VASP relaxed 121 defect structures with PBEsol, and then, with r²SCAN, the best at each charge that the defect held. A relaxation stops, often at its first step in the second functional, once it is predicted to gain under 4 meV more in the first or 8 meV in the second (16 after its first step), and that gain is counted. One that runs out of steps may have up to 50 meV left. The size correction (after Kumagai and Oba) uses a static permittivity of 17.3. Of the structures in PBEsol, 84 began from random places, at charges of +3, +2, +1, 0, −1, −2 and −3, and one of these came to no usable end. Where PBEsol left other forms near the best there, the lowest few were relaxed in r²SCAN too. Last, 14 in PBEsol began from the best structure of a nearby charge. That stage found no clearly lower state that is counted. Since the first supercell's size can decide between close structures, one more of them, at a charge of +3, was relaxed in r²SCAN in a larger one too. No clearly lower state came of that. Afterwards the best structure was relaxed again in r²SCAN with another net moment: 2 μB at −3. Such starting structures were picked by the spins that a hybrid or a second code had found in a first pass, by close d orbitals, or by the next charge's new spin. That gave a lower state, in the first supercell by 0.07 eV at −3 (from 0 to 2 μB).", "Only its likeliest places and some random ones were calculated, so a lower one may have been missed.", "A guest that takes a host atom's site, and leaves that atom between the others, can count as this defect too, but the search often misses such forms. The values aren't compared with those of the two as separate defects, which may cost less.", "Every value leaves out spin–orbit coupling, which in r²SCAN hardly changes the host's gap.", "The host was relaxed with its symmetry kept. On a coarser k-mesh that both codes took, VASP's gap with the supercell's PAW files differs from our DFT code's in HSE06 by +0.018 eV (+0.4%), and in DD-RSH-CAM by −0.001 eV (+0.0%).", "DD-RSH-CAM's share of exact exchange comes from the electronic permittivity in r²SCAN, and wasn't made self-consistent. Fitted to the screening in the random-phase approximation on r²SCAN's bands, its inverse range is 1.35 Å⁻¹.", "The search can still miss a lower structure. In 91 settled defects of a random sample, twelve further random starting structures at each charge that they held lowered the least energy at some Fermi level by over 0.1 eV in 11, in r²SCAN's first supercell. The median of those falls was 0.4 eV (17% of the gap), and the largest 1.9 eV. Counting unstable charges too, 27 of 424 states fell by over 0.1 eV. This record's values include no such further random structures.", "To scale any error here, 0.1 eV is 2% of this crystal's gap in HSE06. The tests and other runs of ours that the methods' notes cite mostly used earlier builds of the programs."], "on r²SCAN": ["Aligned by the mean electrostatic potential, HSE06's valence-band top lies 0.67 eV below r²SCAN's, and its conduction-band bottom 0.35 eV above r²SCAN's, whose gap is 3.90 eV with the supercell's settings. Unless it is said below, a deep level stays put while those edges move, so its depth changes by that edge's shift.", "With r²SCAN, VASP also relaxed the states that are stable or nearly so in a larger supercell, of 160 atoms whose images lie 16.1 Å apart, and corrected them likewise. That changed their energies by +0.08 eV at +3, +0.02 eV at +2, +0.01 eV at +1, 0.00 eV at 0, 0.00 eV at −1, 0.00 eV at −2 and −0.02 eV at −3. The results include those changes, while the structures and the relaxation that follows a capture are the first cell's. Any other charge takes the change of the nearest one that was repeated. Counting from the valence-band top, the first cell alone gave (+3/+2) at 0.70 eV; (+2/+1) at 1.13 eV; (+1/−1) at 4.18 eV; (−1/−2) at 4.59 eV. Not all of that is settled.", "The level (+1/−1) takes more than one electron at once (negative U), and there the charge 0 lies 0.12 eV higher.", "At a charge of +1, it has 3 O at 1.94 to 2.03 Å. At a charge of +2, with one unpaired electron and 54% of the atoms' spin on one Cu, it has 3 O at 1.87 to 1.90 Å. At a charge of +3, it has 4 O at 1.90 Å. At a charge of −1, it has 6 O at 2.68 to 2.72 Å and 6 La at 2.87 Å. At a charge of −2, with one unpaired electron, it has 6 O at 2.74 Å and 6 La at 2.83 Å.", "At a charge of +2 the defect can capture an electron from the conduction-band bottom, which frees 3.81 eV. The atoms then move, by 2.5 amu^½ Å in mass-weighted distance, and give 0.98 eV to phonons, so the emission peaks at 2.83 eV. Of that relaxation, 0.32 eV is the correction for the cell's size, mostly for the ions' polarisation beyond it. The motion and its forces are only those within the cell. By the forces that set off that motion, the phonons' mean energy is 54 meV, and so the Huang–Rhys factor is 18. That makes the band 0.54 eV wide at half its height in the cold, and 0.61 eV at 300 K. The two states' parabolas cross 2.1 eV up, which is the classical barrier to capture without light. Any error in HSE06's gap passes into these energies. Stiff modes rule the phonons' mean energy, so the Huang–Rhys factor is a lower bound. This isn't the light of a transition within Cu's own d or f shells, which wasn't calculated. In our tests of an earlier version of this method in GaN, emission peaks were 0.15 to 0.9 eV too low, or 4 to 26% of its gap.", "Where Cu has a partly filled d or f shell, its levels are less sure, since r²SCAN misplaces such a shell. Much of the conduction-band bottom lies on La, whose 4f levels r²SCAN misplaces, so the defect's levels are less sure than usual.", "A charge more negative than −1 would be unusual for this defect, and isn't counted. Its last electrons may be trapped on the host's atoms beside it. Whether a charge more negative than −1 is stable isn't known, since that turns on an energy that this method can't give.", "These numbers aren't settled, and are only for information. With the Fermi level at the valence-band top, the formation energy came out at 11.86 eV at a charge of −2 and 16.92 eV at −3. Counted from the valence-band top, the runs put the level (−1/−2) at 4.59 eV.", "With the Fermi level less than 1.10 eV above the valence-band top its energy is below zero, so it would form until it had pushed the Fermi level back.", "The level (+3/+2) lies inside r²SCAN's own valence band, and would leave the gap if it moved with that edge to HSE06's. HSE06 often makes so wide a gap too narrow, by a few tenths of an eV or, in the widest, by over 2 eV, so levels may lie further from one edge or both than is given, and one just inside the true gap may be missed. The edges' error also passes into the formation energies of charged states, and of those with a shallow or localised carrier.", "The chemical potentials rest on energies at 0 K in r²SCAN, by our DFT code, of the elements, the host and any competing phases, each relaxed within its symmetry and searched for lower magnetic states in small cells. Those phases were picked from lists of known and predicted crystals by earlier calculations and learned potentials' estimates, so one may have been missed. Unmeasured cells that seem to be only the host with a little of the guest weren't counted.", "No charge more positive than +3 was calculated, though it may reach one, so a level may be missing, and the formation energy too high.", "Only the nearest neighbours are listed, so longer bonds may be left out."], "on HSE06": ["Our DFT code then relaxed the perfect cell and ten of the defect's structures in HSE06, on the same lattice. The perfect cell's atoms moved by up to 0.01 Å, which gained 0.01 eV, and the defect's structures were given the same moves beforehand. The valence-band top and the gap of 4.94 eV are HSE06's by our DFT code for the crystal's own cell, whose atoms were relaxed likewise, but on a k-mesh and with its symmetry kept. That widened the gap by 0.02 eV.", "The study in r²SCAN has these doubts. A charge more negative than −1 would be unusual for this defect, and isn't counted. Its last electrons may be trapped on the host's atoms beside it. Whether a charge more negative than −1 is stable isn't known, since that turns on an energy that this method can't give. The hybrid started only from its structures and what those became in the other hybrid, so a level beside a charge of −2 isn't settled here either.", "At each structure's end our DFT code searched for a lower electronic state, with the net spin free. The atoms were held in that search, so it can miss a state that is lower only once they have moved. At a charge of −3 the state that counts is that search's, with opposed moments and no net spin, and lies 0.08 eV below the state with two unpaired electrons from which the search began, which is part of its gain on relaxing.", "At a charge of +3 the defect was also relaxed from the structure and spin that it has in DD-RSH-CAM, which gave the state that counts, whose gain on relaxing is from there.", "With r²SCAN, VASP also relaxed the states that are stable or nearly so in a larger supercell, of 160 atoms whose images lie 16.1 Å apart, and corrected them likewise. That changed their energies by +0.08 eV at +3, +0.02 eV at +2, +0.01 eV at +1, 0.00 eV at 0, 0.00 eV at −1, 0.00 eV at −2 and −0.02 eV at −3. HSE06 wasn't run in that cell, and its energies at those charges are given the same changes. Any other charge takes the change of the nearest one that was repeated.", "As the Fermi level rises through the gap, the defect's charge seems to go from +3 to +2, then +1, then −1, then −2. (+3/+2) lies 0.49 eV above the valence-band top and 4.45 eV below the conduction-band bottom. (+2/+1) lies 1.17 eV above the valence-band top and 3.78 eV below the conduction-band bottom. (+1/−1) lies 4.30 eV above the valence-band top and 0.64 eV below the conduction-band bottom. It takes more than one electron at once, but there the charge 0 lies 0.09 eV higher, so near that a negative U isn't shown. (−1/−2) isn't settled, and came out 4.71 eV above the valence-band top and 0.24 eV below the conduction-band bottom.", "Counting from the valence-band top, the study from r²SCAN's energies, in HSE06's gap of 4.92 eV on r²SCAN's structure, has (+3/+2) at 0.64 eV; (+2/+1) at 1.12 eV; (+1/−1) at 4.18 eV; (−1/−2) at 4.59 eV. Not all of that study's levels are settled.", "At a charge of +1, it has 3 O at 1.95 to 2.04 Å. At a charge of +2, with one unpaired electron and 64% of the atoms' spin on one Cu, it has 3 O at 1.85 to 1.90 Å. At a charge of +3, it has 4 O at 1.87 Å. At a charge of −1, it has 6 O at 2.69 to 2.73 Å and 6 La at 2.88 Å. At a charge of −2, with one unpaired electron, it has 6 O at 2.74 Å and 6 La at 2.85 Å.", "At a charge of −3 it can rearrange, but the best such structure that was found misses being stable by 0.14 eV where it comes nearest: it has 2 O at 2.17 Å.", "The defect's own relaxation in HSE06 gained 0.04 eV at +3, 0.02 eV at +2, 0.01 eV at +1, 0.01 eV at 0, 0.01 eV at −1, 0.02 eV at −2 and 0.09 eV at −3.", "At a charge of +2 the defect can capture an electron from the conduction-band bottom, which frees 3.78 eV. The atoms then move, by 2.6 amu^½ Å in mass-weighted distance, and give 1.18 eV to phonons, so the emission peaks at 2.60 eV. Of that relaxation, 0.33 eV is the correction for the cell's size, mostly for the ions' polarisation beyond it. The motion and its forces are only those within the cell. By the forces that set off that motion, the phonons' mean energy is 56 meV, and so the Huang–Rhys factor is 21. That makes the band 0.61 eV wide at half its height in the cold, and 0.68 eV at 300 K. The two states' parabolas cross 1.4 eV up, which is the classical barrier to capture without light. Any error in HSE06's gap passes into these energies. Stiff modes rule the phonons' mean energy, so the Huang–Rhys factor is a lower bound. This isn't the light of a transition within Cu's own d or f shells, which wasn't calculated. This hybrid's light, as it's calculated here, wasn't checked against measurement.", "Where Cu has a partly filled d or f shell, its levels are less sure, since its starting structures and spins come from semilocal functionals, and a hybrid too can misplace such a shell. Much of the conduction-band bottom lies on La, whose 4f levels r²SCAN misplaces, so the defect's levels are less sure than usual. That near the conduction-band bottom, and at so high a charge, (−1/−2) may not lie in the gap at all, given the error of the correction for the cell's size.", "HSE06 often makes so wide a gap too narrow, by a few tenths of an eV or, in the widest, by over 2 eV, so levels may lie further from one edge or both than is given, and one just inside the true gap may be missed.", "Only the nearest neighbours are listed, so longer bonds may be left out."], "on DD-RSH-CAM": ["Our DFT code then relaxed the perfect cell and nine of the defect's structures in DD-RSH-CAM, on the same lattice. The perfect cell's atoms moved by up to 0.01 Å, which gained 0.02 eV, and the defect's structures were given the same moves beforehand. The valence-band top and the gap of 6.22 eV are DD-RSH-CAM's by our DFT code for the crystal's own cell, whose atoms were relaxed likewise, but on a k-mesh and with its symmetry kept. That widened the gap by 0.03 eV. DD-RSH-CAM's share of exact exchange falls from 100% at short range to 25% at long range, which is the inverse of the crystal's electronic permittivity, and is half way between at 0.4 Å.", "At each structure's end our DFT code searched for a lower electronic state, with the net spin free. The atoms were held in that search, so it can miss a state that is lower only once they have moved. At a charge of +3 the state that counts is that search's, with opposed moments and no net spin, and lies 0.19 eV below the state with no net spin from which the search began, which is part of its gain on relaxing. At a charge of −3 the state that counts is that search's, with opposed moments and no net spin, and lies 0.06 eV below the state with two unpaired electrons from which the search began, which is part of its gain on relaxing.", "With r²SCAN, VASP also relaxed the states that are stable or nearly so in a larger supercell, of 160 atoms whose images lie 16.1 Å apart, and corrected them likewise. That changed their energies by +0.08 eV at +3, +0.02 eV at +2, +0.01 eV at +1, 0.00 eV at 0, 0.00 eV at −1, 0.00 eV at −2 and −0.02 eV at −3. DD-RSH-CAM wasn't run in that cell, and its energies at those charges are given the same changes. Any other charge takes the change of the nearest one that was repeated.", "Its levels in DD-RSH-CAM aren't settled, since not every run finished soundly.", "Counting from the valence-band top, the study from r²SCAN's energies, in HSE06's gap of 4.9 eV, has (+3/+2) at 0.64 eV; (+2/+1) at 1.12 eV; (+1/−1) at 4.18 eV; (−1/−2) at 4.59 eV. That puts (+3/+2) 4.28 eV, (+2/+1) 3.81 eV, (+1/−1) 0.75 eV and (−1/−2) 0.33 eV below HSE06's conduction-band bottom. Not all of that study's levels are settled.", "These further numbers aren't settled. By DD-RSH-CAM's own states, at +3, +1, 0, −1, −2 and −3, (+3/+1) lies 1.84 eV above the valence-band top, (+1/0) lies 0.92 eV below the conduction-band bottom, (0/−1) lies 0.83 eV below the conduction-band bottom, (−1/−2) lies 0.56 eV below the conduction-band bottom and (−2/−3) lies 0.16 eV below the conduction-band bottom."]}, "run_times": ["HSE06 single point, with a search for lower states, in our DFT code (80 atoms): 20 s on one H100.", "HSE06 relaxation, with a search for lower states, in our DFT code (80 atoms): 20 s on one H100.", "HSE06 band edges of the host in our DFT code (40 atoms): 65 s on 16 vCPUs (Intel Xeon).", "HSE06 relaxation of the host's own cell in our DFT code (40 atoms): 213 s on 8 vCPUs (Intel Xeon).", "HSE06 band edges of the host in our DFT code (40 atoms): 107 s on 8 vCPUs (AMD EPYC).", "HSE06 relaxation, with a search for lower states, in our DFT code, 10 runs (81 atoms): 966 to 3,820 s each on 8 vCPUs (AMD EPYC, Intel Xeon).", "DD-RSH-CAM single point, with a search for lower states, in our DFT code (80 atoms): 868 s on 8 vCPUs (AMD EPYC).", "DD-RSH-CAM relaxation, with a search for lower states, in our DFT code, 8 runs (80 to 81 atoms): 792 to 27,601 s each on 8 vCPUs (AMD EPYC, Intel Xeon).", "DD-RSH-CAM band edges of the host in our DFT code (40 atoms): 56 s on 16 vCPUs (AMD EPYC).", "DD-RSH-CAM relaxation of the host's own cell in our DFT code (40 atoms): 200 s on 8 vCPUs (AMD EPYC).", "DD-RSH-CAM band edges of the host in our DFT code (40 atoms): 292 s on 8 vCPUs (Intel Xeon).", "DD-RSH-CAM relaxation, with a search for lower states, in our DFT code, which ended unfinished, 2 runs: 21,602 to 21,604 s each on 8 vCPUs (AMD EPYC, Intel Xeon).", "HSE06 single point, with a search for lower states, in our DFT code (81 atoms): 678 s on 8 vCPUs (Intel Xeon).", "HSE06 single point of a reference in our DFT code (1 atoms): 38 s on 8 vCPUs (AMD EPYC).", "r²SCAN single point, with a search for lower states, in our DFT code, 6 runs (80 to 81 atoms): 75 to 436 s each on 8 vCPUs (AMD EPYC, Intel Xeon).", "r²SCAN single point of a reference in our DFT code (1 atoms): 4 s on 8 vCPUs (AMD EPYC).", "G₀W₀ of the host in our DFT code (40 atoms): 53 s on 16 vCPUs (AMD EPYC).", "G₀W₀ of a doped supercell in our DFT code, 3 runs (81 atoms): 140 to 204 s each on 16 vCPUs (AMD EPYC)."]}